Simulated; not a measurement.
{"formula": "Fr2UTe3O12", "space_group": "R-3m", "property": "magnetic ground state among collinear orders", "method": {"name": "r²SCAN", "program": "dft", "known_error": "On compounds of Ce, Yb and the actinides in our tests, it told rightly whether a magnet has a net moment or is an antiferromagnet in 29 of 41, and gave moments to 30 of 43 that have no magnetic order."}, "notes": ["The moments are spins alone, and a site's is that within a sphere whose radius is about 0.4 of its atom's shortest bond.", "The values with spin–orbit coupling rest on a further run, with no atom moved and the spins started along c. All the others leave it out. A small change in an actinide's spin doesn't show that the coupling matters little.", "Nearly all the compounds of Fr from which the hull is built are copies of like elements' compounds, so a missing competing phase is likelier than usual.", "A partly filled 5f shell has several states in r²SCAN, and a calculation can end in one that is up to 0.1 eV per atom above the lowest, with another gap and another ranking of the magnetic orders.", "The moments on uranium are the spins alone, without the orbital moment, which opposes the spin and is usually as large or larger. The real moments on uranium, and their order, may be quite different, or they may vanish.", "r²SCAN can give a metal moments that are too large, or that the real one lacks, and can choose the wrong order."], "caution": "Some of these results are doubtful; see the notes after them.", "values": {"magnetic_order": "antiferromagnetic", "kind_of_order_is_decided_in_this_method": false, "net_moment_μB_per_formula_unit": 0.0, "site_moments_μB": {"U": [0.95, -0.95]}, "with_spin_orbit": {"sizes_of_spin_moments_μB": {"U": 0.87}}, "without_it_on_the_same_k_points": {"sizes_of_spin_moments_μB": {"U": 0.95}}, "list_of_orders": [{"order": "the ground state's order (spins opposed in 2/3 of the U–U pairs at 7.38 Å and 1/3 at 7.65 Å)", "energy_meV_per_magnetic_atom": -4.6}, {"order": "spins opposed in 2/3 of the U–U pairs at 7.38 Å and 2/3 at 7.65 Å", "energy_meV_per_magnetic_atom": -3.3}, {"order": "parallel spins", "energy_meV_per_magnetic_atom": 0}, {"order": "spins opposed in none of the U–U pairs at 7.38 Å and all at 7.65 Å", "energy_meV_per_magnetic_atom": 2.8}]}, "structure": {"cell": {"a": 7.379, "c": 19.05}, "sites": [["Fr", "6c", 0, 0, 0.3789], ["U", "3a", 0, 0, 0], ["Te", "9d", 0.5, 0, 0.5], ["O", "18h", 0.1291, 0.8709, 0.1843], ["O", "18h", 0.1349, 0.8651, 0.9327]], "relaxed_in": "r²SCAN", "starting_structure": "a guess, made by putting other elements into another crystal's structure, with its cell estimated from like compounds, by learned potentials and a fit to DFT's volumes"}, "ground_state": {"method": "r²SCAN", "program": "dft", "energy_above_hull_meV_per_atom": 0}, "notes_on_the_results": {"notes": ["By their coarse meshes of k-points, the list's energies can be several meV off.", "The magnetic order is undecided, since the lowest states are too close to rank with confidence. One of them has a net moment of 1.1 μB per formula unit, and the values are for another. Spins are opposed in 2/3 of the U–U pairs at 7.38 Å and in 1/3 at 7.65 Å. The spins form alternating (101) layers, 6.1 Å apart. With its spins parallel, the net moment is 1.15 μB per formula unit, which counts the spin outside the spheres too.", "This is the lowest state found from five collinear starts. The list's distances and energies, per U, are from rougher runs with fewer k-points, on the structure relaxed from parallel spins. With the full k-points, and relaxed only where that promised a gain, this state lies 2.8 meV per U below parallel spins. Relaxing this order promised next to no gain, so its structure is the one to which the parallel start relaxed. The list leaves out the state without moments, which lies at +495.", "The ground state's Fermi level lies about 0.7 eV above a gap of about 1.7 eV, with 4 electrons between them for every 36 atoms. r²SCAN puts the filled 5f levels of uranium too high and the empty ones too low, which can close a gap. Such salts are usually insulators, so the real crystal may well have a gap."]}}